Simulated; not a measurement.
{"formula": "Ba2CaIrO6", "space_group": "Fm-3m", "property": "lattice thermal conductivity", "of": {"temperature_K": 300}, "method": {"name": "the phonons' Boltzmann equation with three-phonon, four-phonon and isotope scattering but none by spins, and wave-like tunnelling between branches, on forces from r²SCAN", "program": "The DFT code, phono3py 4.13 and FourPhonon 1.3, with our own scripts for the force constants", "known_error": "In our test of r²SCAN near 300 K on 44 crystals that are bonded in three dimensions, it lay typically 13% above single crystals' measured values and 50% above polycrystals', and one in ten was off by a factor of 2. None of those was a metal or a magnet, or held hydrogen."}, "notes": ["The conductivity is a mean over directions, for the perfect lattice as it is at 0 K, whether or not that survives to this temperature.", "The force constants were fitted to the forces in 26 randomly displaced supercells, with Born charges found by perturbation theory with PBEsol+U, on the crystal as relaxed in that, with a U of 2.5 eV on Ir.", "The strongest bonds set the cubic forces' share, which says little of a loosely held atom.", "The carriers' medians are weighted by the heat that each mode carries, and that of the free path needn't be the product of the other two. These medians follow whichever modes still carry the heat, so more scattering can raise them.", "Branches are counted from the lowest at each wavevector.", "The phonons' mesh has 729 wavevectors, and a listed mode's share of the heat is that of all its equivalent wavevectors together. The modes nearest Γ also stand for the longer waves that the mesh misses, so their shares, and those of the lowest frequencies, depend on the mesh. The four-phonon rates are sampled at random, so the lifetime and share of a mode that is scattered mostly that way can be far off.", "Tunnelling between branches is in the conductivity, and is left out of the shares of the heat and of the medians.", "The grains' walls are taken to scatter every phonon.", "The heat capacity and the diffusivity too are the vibrations' alone.", "Wavevectors q are in the reciprocal axes of the conventional cell.", "The values leave out spin–orbit coupling.", "The remaining notes are on the crystal's structure and ground state.", "The magnetic orders were compared without spin–orbit coupling, which is strong on Ir, and can change which is lowest.", "r²SCAN can choose the wrong magnetic order, or give one to a crystal that really has none."], "caution": "Some of these results are doubtful; see the notes after them.", "values": {"conductivity_W_per_m_K": 3.0, "isotopically_pure_conductivity_W_per_m_K": 3.0, "conductivity_in_100_nm_grains_W_per_m_K": 2.6, "frequency_below_which_heat_is_carried_in_100_nm_grains_cm-1": {"50%": 85, "90%": 263}, "percent_of_heat_by_the_lowest_three_branches_in_100_nm_grains": 39, "lattice_thermal_diffusivity_mm2_per_s": 1.3, "isochoric_heat_capacity_MJ_per_m3_K": 2.31, "heat_carriers": {"median_free_path_nm": 6.3, "median_speed_km_per_s": 2.5, "median_lifetime_ps": 3.9, "percent_of_heat_capacity_that_carries_half_the_heat": 4.0}, "frequency_below_which_heat_is_carried_cm-1": {"50%": 74, "90%": 161}, "percent_of_heat_by_frequency_cm-1": {"0 to 50": 24, "50 to 100": 40, "100 to 150": 26, "150 to 200": 1, "200 to 250": 0, "250 to 300": 4, "300 to 350": 1, "over 350": 5}, "percent_of_heat_by_branch": {"1": 15, "2": 19, "3": 8, "4": 15, "5": 2, "6": 3, "7 to 30": 37}, "modes_that_carry_the_most_heat": [{"branch": 4, "at": "q = (1/3, 1/9, 1/9)", "equivalent_wavevectors": 24, "frequency_cm-1": 74, "speed_km_per_s": 3.8, "lifetime_ps": 13, "percent_of_heat": 8.4}, {"branch": 3, "at": "q = (1/9, 1/9, 1/9)", "equivalent_wavevectors": 8, "frequency_cm-1": 40, "speed_km_per_s": 5.0, "lifetime_ps": 9.1, "percent_of_heat": 4.6}, {"branch": 1, "at": "q = (1/9, 1/9, 1/9)", "equivalent_wavevectors": 8, "frequency_cm-1": 26, "speed_km_per_s": 3.2, "lifetime_ps": 15, "percent_of_heat": 3.1}, {"branch": 2, "at": "q = (1/9, 1/9, 1/9)", "equivalent_wavevectors": 8, "frequency_cm-1": 26, "speed_km_per_s": 3.2, "lifetime_ps": 15, "percent_of_heat": 3.1}, {"branch": 2, "at": "q = (2/9, 2/9, 0)", "equivalent_wavevectors": 12, "frequency_cm-1": 43, "speed_km_per_s": 2.8, "lifetime_ps": 15, "percent_of_heat": 2.9}, {"branch": 2, "at": "q = (1/3, 1/9, 1/9)", "equivalent_wavevectors": 24, "frequency_cm-1": 43, "speed_km_per_s": 2.7, "lifetime_ps": 7.5, "percent_of_heat": 2.5}, {"branch": 1, "at": "q = (1/3, 1/9, 1/9)", "equivalent_wavevectors": 24, "frequency_cm-1": 41, "speed_km_per_s": 2.6, "lifetime_ps": 5.8, "percent_of_heat": 1.8}, {"branch": 4, "at": "q = (2/9, 0, 0)", "equivalent_wavevectors": 6, "frequency_cm-1": 50, "speed_km_per_s": 5.1, "lifetime_ps": 4.2, "percent_of_heat": 1.6}], "heat_capacity_weighted_anharmonic_linewidth_percent_of_frequency": 2.7, "that_linewidth_without_four_phonon_scattering_percent": 1.3, "cubic_forces_at_classical_thermal_displacements_percent_of_harmonic": 17, "four_phonon_percent_of_heat_carrying_phonons_scattering": 35, "tunnelling_percent_of_conductivity": 8}, "structure": {"cell": {"a": 8.37}, "sites": [["Ba", "8c", 0.25, 0.25, 0.25], ["Ca", "4a", 0, 0, 0], ["Ir", "4b", 0.5, 0.5, 0.5], ["O", "24e", 0.2698, 0, 0]], "relaxed_in": "r²SCAN", "starting_structure": "a measured one from the Crystallography Open Database"}, "ground_state": {"method": "r²SCAN", "program": "dft", "energy_above_hull_meV_per_atom": 0, "magnetic_order": "antiferromagnetic"}, "notes_on_the_results": {"notes": ["The forces are those of the antiferromagnetic state that was calculated, at 0 K. Its spins then have less symmetry than the crystal, so the fit averages the force constants over their domains, and misses the harmonic forces by 1.5%. Heat that the spins carry is left out, and so is their scattering of phonons. That scattering would lower the lattice's part, above all where the spins are disordered. In our test at 300 K, MnF₂, MnO and MnTe, and NiO and Fe₂O₃ with a U, came out at 0.7 to 1.4 times their measured conductivities, but Cr₂O₃ at 3.4 times.", "The conductivity would be 123% higher without four-phonon scattering, and 5% lower in the relaxation-time approximation. The rise without four-phonon scattering is more than those collisions' share suggests, partly since it rests on modes with little other scattering, which are sampled coarsely.", "Our own correction for the longest sound waves, which phono3py's mesh samples poorly, gives 8% of the conductivity.", "Tunnelling isn't calculated again for the mean values without four-phonon scattering, with one isotope of each element and in grains, but is held at 0.23 W/(m K).", "By the fitted force constants, the lowest optical mode at Γ is 33 cm⁻¹, with 100% of its kinetic energy on O; and the lowest mode of the waves that double the cell, at X, is 72 cm⁻¹, moving the atoms mostly along the wavevector, with 100% of its kinetic energy on Ba. Under 40 cm⁻¹ the fit can be off by tens of cm⁻¹, and can hide a weak instability. But a separate calculation by frozen waves gave 15 cm⁻¹ for the lowest optical mode at Γ. So at least one of the two calculations is off there, and the conductivity may be too.", "In its harmonic spectrum, by frozen waves, a mode at Γ or on the zone's boundary is too soft, beside the calculation's noise, to be sure of its frequency or that it's real.", "The remaining notes are on the crystal's structure and ground state.", "Without a U, the gap in r²SCAN of a compound with moments on an open d shell can be several times too narrow."]}, "run_times": {"this_property": ["Drawing of randomly displaced supercells: 1 s on 4 vCPUs (AMD EPYC).", "r²SCAN single point, 30 runs (spin-polarised): from 18 s (80 atoms, 4 k-points) to 2.5 min (100 atoms, 12 k-points) on 16 vCPUs, summing to 21 min.", "PBEsol+U single point, 13 runs (20 atoms, spin-polarised): from 10 s (36 k-points) to 43 s (150 k-points) on 4 vCPUs (AMD EPYC), summing to 3.9 min.", "PBEsol+U single point (20 atoms, 256 k-points, spin-polarised): 12 s on 16 vCPUs (AMD EPYC).", "PBEsol+U search for the lowest filling of the orbitals, 2 runs (20 atoms, 8 k-points, spin-polarised, light settings): 5 to 7 s each on 4 vCPUs (AMD EPYC).", "PBEsol+U relaxation (20 atoms, 64 k-points, spin-polarised, 5 steps): 12 s on 16 vCPUs (AMD EPYC).", "PBEsol+U single point with band energies, 2 runs (20 atoms, 150 k-points, spin-polarised): 20 s (bands at 68 k-points) and 20 s (bands at 12 k-points) on 16 vCPUs (AMD EPYC).", "PBEsol+U DFPT permittivity and Born charges with their ground state (20 atoms, 150 k-points, 600-point k-mesh for the field's response in a reduced basis, spin-polarised): 5.5 min on 16 vCPUs (AMD EPYC).", "phono3py and FourPhonon, phonon Boltzmann transport with three-phonon scattering and randomly sampled four-phonon processes, after a fit of force constants to given forces (10 atoms, 729 three-phonon q-points): 54 s on 16 vCPUs (AMD EPYC).", "Together these used 7.9 vCPU-hours."]}}